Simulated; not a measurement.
{"step": "Cu(CH3)* + H* → Cu* + CH4*", "face": "Cu(111)", "about": "Part of a network of reactions for the thermal atomic layer deposition of Cu on itself. The slab was cut from the crystal at rev-vdW-DF2's lattice (a = 3.608 Å), and is 6.2 Å thick, with its lowest 50% of atoms held. In rev-vdW-DF2's tests of this slab with Cl, CO and an adatom, a finer k-mesh than the energies' moved an energy of adsorption by up to 0.02 eV (1.4%), a wider cell (where the site was the same) by 0.03 eV (2.2%), and more held layers by 0.04 eV (3.0%), where the percentages are of those energies' mean size.", "method": "Plane-wave PAW DFT in our DFT code. rev-vdW-DF2 made the structures and vibrations, from starts that learned potentials proposed, and r²SCAN+rVV10, optB88-vdW and RPBE are single points on those structures. optB88-vdW is close kin to rev-vdW-DF2, so their agreement shows little, and RPBE has no dispersion, so it binds large fragments too weakly. A star marks what is adsorbed. Each fragment is alone in its cell on a clean face, where a film that grows is crowded and rough. Energies are electronic, with no zero-point energy unless they say so. The slab is Cu64, with its lowest 32 atoms held, in a cell of 0.90 nm² by 25 Å, with a dipole correction. Its k-mesh is 2×2 shifted for structures and 4×4 shifted for energies, which are extrapolated from a Gaussian smearing of 0.2 eV. Each energy had a search for lower electronic states. rev-vdW-DF2's also tested for a magnet, and the other methods have spin only where it found one. Wavenumbers are with the slab held still, so by the reduced mass the stretch of a bond to one of its atoms is too low, by up to about half where that atom is much the lighter. Reactants and products are each at their lowest found, and apart, from runs that aren't among those timed here. Atoms count as bonded within 1.22 times the sum of their covalent radii plus 0.1 Å, and hollows of different stacking aren't told apart.", "search": "The learned potential PET-MAD began 18 scans and 40 guesses with the bonds half made, and refined the lowest, which it also tried at 24 other places. Another learned potential climbed from 32 copies of the lowest tops. DFT tried 3 of the lowest paths, and a lower one may exist. Moves between sites and conformers are taken to be faster than the step. One calculator jumped between all these structures, which is the likely cause of any warning on its trajectory's energy.", "known_errors": ["Against 15 barriers of small molecules on Ru, Rh, Ir and NiAl, derived from measurements (three are those of functionals that match molecular beams, one of them RPBE), the mean absolute error was 0.41 eV (46% of the mean size) in rev-vdW-DF2, 0.50 (55%) in r²SCAN+rVV10, 0.35 (39%) in optB88-vdW and 0.16 (18%) in RPBE. On average rev-vdW-DF2 put the 7 from the gas 0.56 eV (77%) too low, the 5 splittings on the surface 0.29 eV (31%) too low and the 3 recombinations 0.28 eV (22%) too high. In rev-vdW-DF2, 29 differences between them of over 0.2 eV (0.87 on average) were 58% off, and 86% had the right sign. So rev-vdW-DF2 missed our pass mark (0.2 eV and 25%, with differences under 50% off and 85% right in sign). RPBE met it. Trends between faces are barely tested. No measured case had a halogen, a precursor or a large ligand, or was on Mo or a silicide.", "In all 26 whole reactions that were checked against tabulated enthalpies (of metal halides, carbonyls and RuO₄), all four methods put the way from the gaseous precursor to the film too far uphill, by a mean 1.6 to 1.9 eV a molecule (47% to 57% of the mean size). Their spread doesn't show this error, and how it's shared among the steps is unknown.", "A random 162 steps were searched again on PET-MAD alone, about three times as hard and from another seed. In rev-vdW-DF2 its top was over 0.1 eV lower (about 14% of a typical barrier) in 24, and that much higher in 11. Only 10 of the lower ones were converged saddles that lead to the products, and those were at most 0.5 eV lower.", "As a test of the program alone, VASP made r²SCAN+rVV10 single points on the same structures for 1099 steps of smaller fragments without spin. Its barriers differed from our DFT code's by a mean 0.004 eV (0.6% of their mean size), and by at most 0.03."], "outcome": "The top is a saddle that was converged on DFT's forces, with a negative curvature along its mode. DFT relaxations from its two sides gave the structures before and after it. Those could stop at 0.05 eV/Å, so either may be a shelf and no true minimum. It's the highest point of a path of several stages, not all of which DFT followed.", "top_above_the_reactants_eV": {"rev-vdW-DF2": 0.74, "r²SCAN+rVV10": 0.79, "optB88-vdW": 0.77, "RPBE": 0.78, "range": "0.05 eV, 6% of their mean size (0.05 eV without RPBE)"}, "reaction_energy_eV": {"rev-vdW-DF2": -0.57, "r²SCAN+rVV10": -0.39, "optB88-vdW": -0.64, "RPBE": -0.7, "range": "0.31 eV, 54% of their mean size (0.25 eV without RPBE)", "signs": "agree"}, "rates": {"about": "By transition-state theory, at kT/h over the highest in free energy of the top and the two sides, with no tunnelling, diffusion or count of equivalent paths. Where two fragments meet, a constant is per site, and is to be multiplied by both coverages. The adsorbate's atoms vibrate harmonically on a rigid slab, with imaginary modes and those under 50 cm⁻¹ raised to that, which understates the entropy of what is loosely bound.", "°C": [200, 300, 400], "forward": {"rev-vdW-DF2_zero_point_change_to_the_top_eV": -0.04, "rev-vdW-DF2_prefactor_over_the_top_at_300_°C_per_s": "8.2e+12", "log10_rate_constant_per_s": {"rev-vdW-DF2": [5.4, 6.7, 7.7], "r²SCAN+rVV10": [4.8, 6.3, 7.3], "optB88-vdW": [5.0, 6.5, 7.5], "RPBE": [4.9, 6.4, 7.4], "range": [0.6, 0.4, 0.4], "range_without_RPBE": [0.6, 0.4, 0.4]}}, "backward": {"rev-vdW-DF2_zero_point_change_to_the_top_eV": -0.16, "rev-vdW-DF2_prefactor_over_the_top_at_300_°C_per_s": "2.0e+11", "log10_rate_constant_per_s": {"rev-vdW-DF2": [-0.9, 1.2, 2.7], "r²SCAN+rVV10": [0.4, 2.3, 3.6], "optB88-vdW": [-2.0, 0.4, 2.0], "RPBE": [-2.8, -0.3, 1.4], "range": [3.2, 2.6, 2.2], "range_without_RPBE": [2.4, 1.9, 1.6]}}}, "in_rev-vdW-DF2": {"apart": {"Cu(CH3)*": "Cu to 3 Cu", "H*": "H to 3 Cu", "Cu*": "Cu to 3 Cu", "CH4*": "no bond to the slab"}, "along_the_path": {"before": {"eV_against_the_top_on_the_structures_mesh": -0.67, "parting_Cu1–C2_Å": 1.92, "forming_C2–H6_Å": 3.51, "bonded": "Cu to 3 Cu; H to 1 Cu"}, "top": {"eV_against_the_top_on_the_structures_mesh": 0.0, "parting_Cu1–C2_Å": 1.98, "forming_C2–H6_Å": 1.87, "bonded": "Cu to 3 Cu; H to 1 Cu"}, "after": {"eV_against_the_top_on_the_structures_mesh": -1.35, "parting_Cu1–C2_Å": 2.43, "forming_C2–H6_Å": 1.11, "bonded": "Cu to 3 Cu"}}, "at_the_top": {"bonds_to_the_slab_Å": {"Cu1–Cu(s)": [2.42, 2.42, 2.44], "H6–Cu(s)": [1.78]}, "own_bonds_Å": {"Cu1–C2": 1.98, "C2–H3": 1.11, "C2–H4": 1.09, "C2–H5": 1.09, "Cu1–H6": 1.54}, "bader_charge_e": 0.11, "bader_charges_e": {"Cu1": 0.28, "C2": -0.23, "H3": 0.02, "H4": 0.03, "H5": 0.03, "H6": -0.03}, "work_function_eV": {"clean": 5.02, "with_it": 4.56}, "d_band_centre_of_the_bonded_atoms_when_clean_eV": -2.44, "largest_move_of_a_slab_atom_Å": 0.07, "wavenumbers_cm-1": "672i 37i 51 70 78 134 172 244 451 715 732 1093 1363 1398 1523 2904 3033 3081", "structure_Å": "Cu1 0.00 0.00 1.90; C2 0.01 -0.98 3.61; H3 0.08 -0.05 4.20; H4 -0.93 -1.50 3.83; H5 0.87 -1.62 3.79; H6 -0.01 -1.54 1.83; Cu(s) -0.01 -1.60 0.05; Cu(s) -1.30 0.69 -0.03; Cu(s) 1.29 0.70 -0.03"}}, "run_times": ["a search for a fragment's poses with the learned potential PET-MAD (69 atoms): 246 s on 16 vCPUs (AMD EPYC).", "a search for a step's saddles with the learned potential PET-MAD (70 atoms): 1,527 s on 16 vCPUs (AMD EPYC).", "rev-vdW-DF2 search for a saddle and its ends in our DFT code, with the learned potential PET-MAD choosing the steps, 2 runs (70 atoms): 662 to 1,360 s each on 16 vCPUs (AMD EPYC, Intel Xeon).", "rev-vdW-DF2 relaxation of a slab in our DFT code (64 atoms): 33 s on 16 vCPUs (AMD EPYC).", "rev-vdW-DF2 single point on a slab in our DFT code, with a search for lower electronic states, 3 runs (64 to 70 atoms): 22 to 414 s each on 16 vCPUs (AMD EPYC).", "r²SCAN+rVV10 single point on a slab in our DFT code, with a search for lower electronic states, 2 runs (64 to 70 atoms): 210 to 415 s each on 16 vCPUs (AMD EPYC, Intel Xeon).", "optB88-vdW single point on a slab in our DFT code, with a search for lower electronic states, 2 runs (64 to 70 atoms): 52 to 73 s each on 16 vCPUs (AMD EPYC, Intel Xeon).", "RPBE single point on a slab in our DFT code, with a search for lower electronic states, 2 runs (64 to 70 atoms): 50 to 53 s each on 16 vCPUs (AMD EPYC).", "searches for saddles and their ends with a learned potential, and not DFT (70 atoms): 22 s on one shared H100.", "rev-vdW-DF2 force constants of an adsorbate by finite differences in our DFT code (70 atoms): 523 s on 16 vCPUs (AMD EPYC)."]}